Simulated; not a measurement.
{"formula": "Zr5Zn4Al", "space_group": "P4/mmm", "property": "plasma frequency and Fermi velocity", "method": {"name": "r²SCAN", "program": "The DFT code and BoltzTraP2 26.3.1", "known_error": "In our tests on 28 metals, its plasma frequencies missed the measured ones by 13% in the median and were mostly too high, most of all in the magnets Fe and FeSn, at 1.7 and 2.6 times the measured."}, "notes": ["BoltzTraP2 interpolated the bands from 720 irreducible k-points. The sums over the Fermi surface are at 300 K, without spin–orbit coupling. The plasma frequency is Drude's, unscreened. All electrons are taken to have one mean free path λ, which isn't calculated. Correlations that make electrons heavier are left out."], "structure": {"cell": {"a": 3.279, "c": 17.246}, "sites": [["Zr", "1a", 0, 0, 0], ["Zr", "2g", 0, 0, 0.1961], ["Zr", "2g", 0, 0, 0.3941], ["Zn", "2h", 0.5, 0.5, 0.0978], ["Zn", "2h", 0.5, 0.5, 0.2928], ["Al", "1d", 0.5, 0.5, 0.5]], "relaxed_in": "r²SCAN", "starting_structure": "a calculated one from the Alexandria database"}, "values": {"plasma_frequency_eV": 2.68, "rms_fermi_velocity_1e5_m_per_s": 3.43, "resistivity_times_mean_free_path_1e-16_ohm_m2": 24.6, "lowest_plasma_frequency_eV": 1.85, "highest_plasma_frequency_eV": 3.01, "resistivity_times_mean_free_path_along_best_axis_1e-16_ohm_m2": 19.7, "resistivity_times_mean_free_path_along_worst_axis_1e-16_ohm_m2": 49.5}, "ground_state": {"method": "r²SCAN", "program": "dft", "energy_above_hull_meV_per_atom": 39, "magnetic_order": "none"}, "notes_on_the_results": {"notes": ["The plasma frequency is 3.01 eV in the ab plane and 1.85 along c, with a root mean square of 2.68. On their own k-mesh, these sums have 0.43 states per eV and atom at the Fermi level.", "The resistivity times λ is 19.7 × 10⁻¹⁶ Ω m² in the ab plane and 49.5 along c, with a harmonic mean of 24.6."]}, "run_times": {"this_property": ["r²SCAN single point with band energies (10 atoms, 288 k-points, bands at 56 k-points): 20 s on 4 vCPUs (AMD EPYC).", "r²SCAN single point with band energies, 6 runs (10 atoms, 288 k-points): from 9 s (bands at 128 k-points) to 24 s (bands at 720 k-points) on 16 vCPUs (AMD EPYC), summing to 91 s.", "BoltzTraP2, band interpolation and Boltzmann transport, 4 runs (10 atoms): from 3 s (7 bands, 56 irreducible k-points) to 7 s (8 bands, 720 irreducible k-points) on 4 vCPUs (AMD EPYC), summing to 17 s.", "Together these used 27 vCPU-minutes."]}}